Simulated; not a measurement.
{"formula": "LaPtAuIn", "space_group": "F-43m", "property": "relaxed structure and formation energy", "method": {"name": "r²SCAN", "program": "our DFT code", "known_error": "On alloys and other crystals with few anions or none in our tests, it missed measured formation enthalpies by 0.05 eV per atom and volumes by 1.5% on average. Its competing phases and elements may have used any of our builds. Put on one zero, their energies agreed within 0.13 meV per atom in nine of ten, but about one magnetic run in fifty ended in another state."}, "notes": ["A learned potential took the relaxation's first steps, and DFT finished it. No distortion of lower symmetry was looked for, except any that an order of spins or orbitals brings, so the crystal may be unstable against one.", "The values with spin–orbit coupling rest on a further run, with no atom moved. All the others leave it out. In our tests on six compounds, our DFT code and VASP differed by 0.01 eV per atom on average in the coupling's effect on the formation energy.", "The hull is built from a list of measured and predicted phases of these elements, in the same method. Most of those were relaxed by a learned potential and then loosely by DFT, which in a few left the potential's cell as it was.", "In our tests the cohesive energies of 22 transition metals missed by 0.4 eV per atom on average, and a compound carries its elements' errors in proportion.", "The states at the Fermi level are averaged over about 0.1 eV.", "The formation energy is relative to double hcp La, fcc Pt, fcc Au and tetragonal In.", "Our list of phases has no other structure of this formula, so none was compared."], "structure": {"cell": {"a": 7.1}, "sites": [["La", "4a", 0, 0, 0], ["Pt", "4c", 0.25, 0.25, 0.25], ["Au", "4d", 0.75, 0.75, 0.75], ["In", "4b", 0.5, 0.5, 0.5]], "relaxed_in": "r²SCAN", "before_relaxation": {"source": "a calculated one from the Alexandria database", "space_group": "F-43m", "cell": {"a": 7.133}, "sites": [["La", "4a", 0, 0, 0], ["Pt", "4c", 0.25, 0.25, 0.25], ["Au", "4d", 0.75, 0.75, 0.75], ["In", "4b", 0.5, 0.5, 0.5]]}}, "values": {"formation_energy_eV_per_atom": -0.8, "energy_above_hull_meV_per_atom": 127, "cohesive_energy_eV_per_atom": 4.66, "band_gap_eV": 0.0, "states_at_fermi_level_per_eV_per_atom": 0.6, "unenhanced_sommerfeld_coefficient_mJ_per_K2_per_mol_of_atoms": 1.42, "density_g_per_cm3": 11.98, "volume_Å3_per_atom": 22.37, "magnetic_order": "none", "formation_energy_with_spin_orbit_eV_per_atom": -0.772, "band_gap_with_spin_orbit_eV": 0.0, "states_at_fermi_level_with_spin_orbit_per_eV_per_atom": 0.55, "dimensions_of_bonding": 3, "is_polar": false, "nearest_neighbours_Å": {"Au–In": 3.07, "La–Pt": 3.07, "Pt–In": 3.07}, "neighbours": {"La": "4 Pt at 3.07 Å, 4 Au at 3.07 Å and 6 In at 3.55 Å", "Pt": "4 La at 3.07 Å, 4 In at 3.07 Å and 6 Au at 3.55 Å", "Au": "4 In at 3.07 Å, 4 La at 3.07 Å and 6 Pt at 3.55 Å", "In": "4 Pt at 3.07 Å, 4 Au at 3.07 Å and 6 La at 3.55 Å"}, "lowest_mixture_of_other_formulas": [{"formula": "La3Pt4In4", "space_group": "Immm", "share_of_atoms": 0.458, "formation_energy_eV_per_atom": -1.033, "structure_is_from": "Alexandria"}, {"formula": "LaAu3", "space_group": "P2_1/m", "share_of_atoms": 0.333, "formation_energy_eV_per_atom": -0.774, "structure_is_from": "our own calculations"}, {"formula": "LaPt2In2", "space_group": "P2_1/m", "share_of_atoms": 0.208, "formation_energy_eV_per_atom": -0.937, "structure_is_by_analogy": true}], "energy_above_that_mixture_meV_per_atom": 127}, "notes_on_the_results": {"notes": ["No lower state came from starting with parallel or opposed spins."]}, "run_times": {"relaxation_and_ground_state": ["The learned potential PET-MAD, first guess at the structure, which DFT may not use (4 atoms): 17 s on 4 vCPUs (AMD EPYC).", "Our DFT code, r²SCAN single point, 9 runs: from 4 s (4 atoms, 7×7×7 k-mesh, light settings) to 14 s (8 atoms, 256 k-points, spin-polarised, light settings) on 4 vCPUs, summing to 63 s.", "Our DFT code, r²SCAN relaxation, 2 runs (4 atoms): 11 s (13×13×13 k-mesh, 3 steps) and 12 s (432 k-points, 4 steps) on 4 vCPUs.", "Our DFT code, r²SCAN single point with band energies (4 atoms, 8×8×8 k-mesh, bands at 96 k-points): 25 s on 4 vCPUs (Intel Xeon).", "Our DFT code, r²SCAN single point with density of states (4 atoms, 12×12×12 k-mesh): 14 s on 4 vCPUs (Intel Xeon).", "Our DFT code, r²SCAN+SOC single point with density of states (4 atoms, 12×12×12 k-mesh): 21 s on 16 vCPUs (Intel Xeon).", "Together these used 15 vCPU-minutes."]}}